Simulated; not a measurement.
{"formula": "SmZnTl", "space_group": "P6_3/mmc", "property": "plasma frequency and Fermi velocity", "method": {"name": "r²SCAN", "program": "Our DFT code and BoltzTraP2 26.3.1", "known_error": "In our tests on 28 metals, its plasma frequencies missed the measured ones by 13% in the median and were mostly too high, most of all in the magnets Fe and FeSn, at 1.7 and 2.6 times the measured."}, "notes": ["BoltzTraP2 interpolated the bands from 720 irreducible k-points. The sums over the Fermi surface are at 300 K, without spin–orbit coupling. The plasma frequency is Drude's, unscreened. All electrons are taken to have one mean free path λ, which isn't calculated. Correlations that make electrons heavier are left out.", "The remaining notes are on the crystal's structure and ground state.", "A real form can lie above another if it is made at high pressure or temperature. DFT can also misrank two forms, as r²SCAN puts rutile above anatase, and hcp Co above bcc.", "Sm is calculated as trivalent, with its 4f electrons held in the core, so their moment and levels are left out. Its PAW file is pslibrary's, regenerated with an added f projector that was set by agreement with VASP.", "The ground state's values with spin–orbit coupling are our DFT code's without it, plus the changes that VASP finds in r²SCAN, since our DFT code can't add it with our PAW files that hold 4f electrons in the core."], "structure": {"cell": {"a": 4.667, "c": 7.591}, "sites": [["Sm", "2a", 0, 0, 0], ["Zn", "2c", "1/3", "2/3", 0.25], ["Tl", "2d", "1/3", "2/3", 0.75]], "relaxed_in": "r²SCAN", "starting_structure": "a calculated one from the Materials Project"}, "values": {"plasma_frequency_eV": 3.18, "rms_fermi_velocity_1e5_m_per_s": 4.37, "resistivity_times_mean_free_path_1e-16_ohm_m2": 26.2, "lowest_plasma_frequency_eV": 2.1, "highest_plasma_frequency_eV": 3.6, "resistivity_times_mean_free_path_along_best_axis_1e-16_ohm_m2": 21.5, "resistivity_times_mean_free_path_along_worst_axis_1e-16_ohm_m2": 46.7}, "ground_state": {"method": "r²SCAN", "program": "our DFT code", "energy_above_hull_meV_per_atom": 48, "magnetic_order_without_4f_moments": "none"}, "notes_on_the_results": {"notes": ["The plasma frequency is 3.60 eV in the ab plane and 2.10 along c, with a root mean square of 3.18. On their own k-mesh, these sums have 0.48 states per eV and atom at the Fermi level.", "The resistivity times λ is 21.5 × 10⁻¹⁶ Ω m² in the ab plane and 46.7 along c, with a harmonic mean of 26.2.", "The remaining notes are on the crystal's structure and ground state.", "The crystal lies 48 meV per atom above another structure of this formula, one from OQMD in space group P6_3mc."]}, "run_times": {"this_property": ["Our DFT code, r²SCAN single point with band energies, 2 runs (6 atoms, 486 k-points): 13 s (bands at 56 k-points) and 15 s (bands at 120 k-points) on 4 vCPUs (AMD EPYC).", "Our DFT code, r²SCAN single point with band energies, 5 runs (6 atoms, 486 k-points): from 8 s (bands at 308 k-points) to 11 s (bands at 720 k-points) on 16 vCPUs (AMD EPYC), summing to 46 s.", "BoltzTraP2, band interpolation and Boltzmann transport, 4 runs (6 atoms, 6 bands): from 7 s (56 irreducible k-points) to 13 s (720 irreducible k-points) on 4 vCPUs (Intel Xeon), summing to 37 s.", "Together these used 17 vCPU-minutes."]}}